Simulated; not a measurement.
{"formula": "TaCoAl5", "space_group": "P4/mmm", "property": "plasma frequency and Fermi velocity", "method": {"name": "r²SCAN", "program": "The DFT code and BoltzTraP2 26.3.1", "known_error": "In our tests on 28 metals, its plasma frequencies missed the measured ones by 13% in the median and were mostly too high, most of all in the magnets Fe and FeSn, at 1.7 and 2.6 times the measured."}, "notes": ["BoltzTraP2 interpolated the bands from 1152 irreducible k-points. The sums over the Fermi surface are at 300 K, without spin–orbit coupling. The plasma frequency is Drude's, unscreened. All electrons are taken to have one mean free path λ, which isn't calculated. Correlations that make electrons heavier are left out.", "The remaining notes are on the crystal's structure and ground state.", "r²SCAN puts the magnetic metals Cr, Fe and Co too low in energy beside many of their compounds, so one that has been made can seem unstable, most of all where that element is among its competing phases."], "structure": {"cell": {"a": 4.038, "c": 6.496}, "sites": [["Ta", "1a", 0, 0, 0], ["Co", "1b", 0, 0, 0.5], ["Al", "1c", 0.5, 0.5, 0], ["Al", "4i", 0, 0.5, 0.3002]], "relaxed_in": "r²SCAN", "starting_structure": "a calculated one from the Alexandria database"}, "values": {"plasma_frequency_eV": 4.93, "rms_fermi_velocity_1e5_m_per_s": 5.73, "resistivity_times_mean_free_path_1e-16_ohm_m2": 12.6, "lowest_plasma_frequency_eV": 3.59, "highest_plasma_frequency_eV": 5.48, "resistivity_times_mean_free_path_along_best_axis_1e-16_ohm_m2": 10.4, "resistivity_times_mean_free_path_along_worst_axis_1e-16_ohm_m2": 22.7}, "ground_state": {"method": "r²SCAN", "program": "dft", "energy_above_hull_meV_per_atom": 97, "magnetic_order": "none"}, "notes_on_the_results": {"notes": ["The plasma frequency is 5.48 eV in the ab plane and 3.59 along c, with a root mean square of 4.93. On their own k-mesh, these sums have 0.43 states per eV and atom at the Fermi level.", "The resistivity times λ is 10.4 × 10⁻¹⁶ Ω m² in the ab plane and 22.7 along c, with a harmonic mean of 12.6."]}, "run_times": {"this_property": ["r²SCAN single point with band energies, 2 runs (7 atoms, 392 k-points): 5 s (bands at 75 k-points) and 6 s (bands at 180 k-points) on 4 vCPUs (AMD EPYC).", "r²SCAN single point with band energies, 5 runs (7 atoms, 392 k-points): from 4 s (bands at 320 k-points) to 7 s (bands at 1,152 k-points) on 16 vCPUs, summing to 29 s.", "BoltzTraP2, band interpolation and Boltzmann transport, 4 runs (7 atoms, 5 bands): from 7 s (75 irreducible k-points) to 13 s (1,152 irreducible k-points) on 4 vCPUs (Intel Xeon), summing to 36 s.", "Together these used 11 vCPU-minutes."]}}